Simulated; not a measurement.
{"step": "SiHCl3* → SiHCl2* + Cl*", "face": "Rh(211)", "about": "Part of a network of reactions for the thermal atomic layer deposition of Rh on itself. The slab was cut from the crystal at rev-vdW-DF2's lattice (a = 3.811 Å), and is 8.4 Å thick, with its lowest 50% of atoms held. It has (111) terraces three atoms wide, between (100) steps. In rev-vdW-DF2's tests of this slab with Cl, CO and an adatom, a finer k-mesh than the energies' moved an energy of adsorption by up to 0.02 eV (1.3%), a wider cell (where the site was the same) by 0.006 eV (0.4%), and more held layers by 0.03 eV (1.7%), where the percentages are of those energies' mean size. The clean slab has no moment in rev-vdW-DF2, but r²SCAN+rVV10 has a magnetic state that is 2 meV an atom lower, which isn't used.", "method": "Plane-wave PAW DFT in our DFT code. rev-vdW-DF2 made the structures and vibrations, from starts that learned potentials proposed, and r²SCAN+rVV10, optB88-vdW and RPBE are single points on those structures. optB88-vdW is close kin to rev-vdW-DF2, so their agreement shows little, and RPBE has no dispersion, so it binds large fragments too weakly. A star marks what is adsorbed. Each fragment is alone in its cell on a clean face, where a film that grows is crowded and rough. Energies are electronic, with no zero-point energy unless they say so. The slab is Rh72, with its lowest 36 atoms held, in a cell of 1.07 nm² by 27.5 Å, with a dipole correction. Its k-mesh is 2×2 shifted for structures and 3×3 for energies, which are extrapolated from a Gaussian smearing of 0.2 eV. Each energy had a search for lower electronic states. rev-vdW-DF2's also tested for a magnet, and the other methods have spin only where it found one. Wavenumbers are with the slab held still, so by the reduced mass the stretch of a bond to one of its atoms is too low, by up to about half where that atom is much the lighter. Reactants and products are each at their lowest found, and apart, from runs that aren't among those timed here. For a metal complex that any cycle doses, a whole silane, H2, O2, O3 and N2O, that is only among the forms in which it lands from the gas. Free molecules and solids were relaxed in rev-vdW-DF2 too, in cells and meshes of their own, and each method has one cutoff for them and the slab. Atoms count as bonded within 1.22 times the sum of their covalent radii plus 0.1 Å, and hollows of different stacking aren't told apart.", "search": "The learned potential PET-MAD began 18 scans and 40 guesses with the bonds half made, and refined the lowest, which it also tried at 24 other places. Another learned potential climbed from 32 copies of the lowest tops. DFT tried 2 of the lowest paths, and a lower one may exist. Moves between sites and conformers are taken to be faster than the step. One calculator jumped between all these structures, which is the likely cause of any warning on its trajectory's energy.", "known_errors": ["Against 15 barriers of small molecules on Ru, Rh, Ir and NiAl, derived from measurements (three are those of functionals that match molecular beams, one of them RPBE), the mean absolute error was 0.41 eV (46% of the mean size) in rev-vdW-DF2, 0.50 (55%) in r²SCAN+rVV10, 0.35 (39%) in optB88-vdW and 0.16 (18%) in RPBE. On average rev-vdW-DF2 put the 7 from the gas 0.56 eV (77%) too low, the 5 splittings on the surface 0.29 eV (31%) too low and the 3 recombinations 0.28 eV (22%) too high. In rev-vdW-DF2, 29 differences between them of over 0.2 eV (0.87 on average) were 58% off, and 86% had the right sign. So rev-vdW-DF2 missed our pass mark (0.2 eV and 25%, with differences under 50% off and 85% right in sign). RPBE met it. Trends between faces are barely tested. No measured case had a halogen, a precursor or a large ligand, or was on Mo or a silicide.", "A random 162 steps were searched again on PET-MAD alone, about three times as hard and from another seed. In rev-vdW-DF2 its top was over 0.1 eV lower (about 14% of a typical barrier) in 24, and that much higher in 11. Only 10 of the lower ones were converged saddles that lead to the products, and those were at most 0.5 eV lower.", "As a test of the program alone, VASP made r²SCAN+rVV10 single points on the same structures for 1099 steps of smaller fragments without spin. Its barriers differed from our DFT code's by a mean 0.004 eV (0.6% of their mean size), and by at most 0.03."], "outcome": "The top is a saddle that was converged on DFT's forces, with a negative curvature along its mode. DFT relaxations from its two sides gave the structures before and after it. Those could stop at 0.05 eV/Å, so either may be a shelf and no true minimum. The saddle's mode hardly changes the reacting Cl–Si distance, so it's mainly another motion, such as a turn, a slide or an approach to the slab.", "top_above_the_reactants_eV": {"rev-vdW-DF2": 0.08, "r²SCAN+rVV10": 0.09, "optB88-vdW": 0.12, "RPBE": 0.27, "range": "0.19 eV, 136% of their mean size (0.04 eV without RPBE)"}, "top_above_the_free_molecule_eV": {"rev-vdW-DF2": -0.85, "r²SCAN+rVV10": -1.06, "optB88-vdW": -0.84, "RPBE": 0.4, "range": "1.46 eV, 185% of their mean size (0.22 eV without RPBE)", "signs": "differ, but only by RPBE's"}, "reaction_energy_eV": {"rev-vdW-DF2": -1.92, "r²SCAN+rVV10": -2.15, "optB88-vdW": -1.79, "RPBE": -1.77, "range": "0.38 eV, 20% of their mean size (0.36 eV without RPBE)", "signs": "agree"}, "rates": {"about": "By transition-state theory, at kT/h over the highest in free energy of the top and the two sides, with no tunnelling, diffusion or count of equivalent paths. Where two fragments meet, a constant is per site, and is to be multiplied by both coverages. The adsorbate's atoms vibrate harmonically on a rigid slab, with imaginary modes and those under 50 cm⁻¹ raised to that, which understates the entropy of what is loosely bound.", "°C": [200, 300, 400], "forward": {"rev-vdW-DF2_zero_point_change_to_the_top_eV": -0.08, "rev-vdW-DF2_prefactor_over_the_top_at_300_°C_per_s": "4.3e+12", "log10_rate_constant_per_s": {"rev-vdW-DF2": [12.5, 12.6, 12.6], "r²SCAN+rVV10": [12.5, 12.5, 12.6], "optB88-vdW": [12.1, 12.2, 12.3], "RPBE": [10.5, 10.9, 11.2], "range": [2.0, 1.7, 1.4], "range_without_RPBE": [0.4, 0.4, 0.3]}}, "backward": {"rev-vdW-DF2_zero_point_change_to_the_top_eV": -0.07, "rev-vdW-DF2_prefactor_over_the_top_at_300_°C_per_s": "6.4e+12", "log10_rate_constant_per_s": {"rev-vdW-DF2": [-7.8, -4.2, -1.7], "r²SCAN+rVV10": [-10.4, -6.3, -3.4], "optB88-vdW": [-7.0, -3.5, -1.0], "RPBE": [-8.3, -4.6, -2.0], "range": [3.4, 2.8, 2.4], "range_without_RPBE": [3.4, 2.8, 2.4]}}, "from_the_gas": {"about": "Of an ideal gas that is trapped at every collision, and then either leaves or takes this step, on 15 sites a nm².", "collisions_per_site_and_s_at_10_Pa": [6900.0, 6300.0, 5800.0], "log10_chance_per_collision": {"rev-vdW-DF2": [0.0, 0.0, 0.0], "r²SCAN+rVV10": [0.0, 0.0, 0.0], "optB88-vdW": [0.0, 0.0, 0.0], "RPBE": [-7.5, -6.7, -6.1], "range": [7.5, 6.7, 6.1], "range_without_RPBE": [0.0, 0.0, 0.0]}}}, "in_rev-vdW-DF2": {"apart": {"SiHCl3*": "Cl to 1 Rh (×2)", "Cl*": "Cl to 2 Rh", "SiHCl2*": "Cl to 1 Rh (×2); Si to 3 Rh"}, "along_the_path": {"before": {"eV_against_the_top_on_the_structures_mesh": -0.09, "parting_Cl1–Si2_Å": 2.09, "bonded": "Cl to 1 Rh (×2)"}, "top": {"eV_against_the_top_on_the_structures_mesh": 0.0, "parting_Cl1–Si2_Å": 2.13, "bonded": "Cl to 1 Rh (×2); H to 1 Rh"}, "after": {"eV_against_the_top_on_the_structures_mesh": -3.84, "parting_Cl1–Si2_Å": 3.72, "bonded": "Cl to 2 Rh (×2); Si to 5 Rh; H to 3 Rh"}}, "at_the_top": {"bonds_to_the_slab_Å": {"Cl1–Rh(s)": [2.52], "H3–Rh(s)": [1.83], "Cl5–Rh(s)": [2.5]}, "own_bonds_Å": {"Cl1–Si2": 2.13, "Si2–H3": 1.59, "Si2–Cl4": 2.06, "Si2–Cl5": 2.12}, "bader_charge_e": -0.07, "bader_charges_e": {"Cl1": -0.66, "Si2": 2.43, "H3": -0.46, "Cl4": -0.72, "Cl5": -0.67}, "work_function_eV": {"clean": 5.15, "with_it": 4.88}, "d_band_centre_of_the_bonded_atoms_when_clean_eV": -1.68, "largest_move_of_a_slab_atom_Å": 0.08, "wavenumbers_cm-1": "107i 27 44 50 73 94 144 167 184 311 358 441 519 685 1377", "structure_Å": "Cl1 0.00 0.00 2.32; Si2 2.08 0.24 1.89; H3 2.13 0.99 0.48; Cl4 2.87 1.30 3.46; Cl5 2.81 -1.74 2.08; Rh(s) -0.39 -1.00 0.05; Rh(s) 3.46 1.54 -0.65; Rh(s) 1.74 -2.71 0.05"}}, "notes": ["SiHCl3* is taken as it lands from the gas, with no full bond from its Si to the slab. A form with one may be much lower, and may be the one in which it lands on another face.", "Past the top further bonds part, to give SiCl* + 2 Cl* + H*, so the path doesn't end at the equation's products, and any backward rate follows only from detailed balance.", "In RPBE the reactant lies above the free molecule at this structure, so that method's rates here mean little."], "doubts": ["Some of these results are doubtful; see the notes after them."], "notes_on_the_results": {"doubts": ["On PET-MAD the molecule broke as it landed in 64 of 112 tries, so it probably also has a faster way to split than this one."]}, "run_times": ["a search for a fragment's poses with the learned potential PET-MAD (77 atoms): 629 s on 16 vCPUs (Intel Xeon).", "a search for a step's saddles with the learned potential PET-MAD (77 atoms): 1,208 s on 16 vCPUs (AMD EPYC).", "rev-vdW-DF2 search for a saddle and its ends in our DFT code, with the learned potential PET-MAD choosing the steps, 2 runs (77 atoms): 107 to 4,603 s each on 16 vCPUs (AMD EPYC, Intel Xeon).", "rev-vdW-DF2 relaxation of a slab in our DFT code (72 atoms): 34 s on 16 vCPUs (AMD EPYC).", "rev-vdW-DF2 single point on a slab in our DFT code, with a search for lower electronic states, 3 runs (72 to 77 atoms): 21 to 452 s each on 16 vCPUs (AMD EPYC, Intel Xeon).", "r²SCAN+rVV10 single point on a slab in our DFT code, with a search for lower electronic states, 2 runs (72 to 77 atoms): 139 to 364 s each on 16 vCPUs (AMD EPYC, Intel Xeon).", "optB88-vdW single point on a slab in our DFT code, with a search for lower electronic states, 2 runs (72 to 77 atoms): 38 to 136 s each on 16 vCPUs (AMD EPYC, Intel Xeon).", "RPBE single point on a slab in our DFT code, with a search for lower electronic states, 2 runs (72 to 77 atoms): 29 to 51 s each on 16 vCPUs (AMD EPYC).", "searches for saddles and their ends with a learned potential, and not DFT (77 atoms): 24 s on one shared H100.", "rev-vdW-DF2 force constants of an adsorbate by finite differences in our DFT code (77 atoms): 545 s on 16 vCPUs (AMD EPYC)."]}